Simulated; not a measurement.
{"formula": "LiBr·2H2O", "space_group": "P2_1/c", "property": "relaxed structure and formation energy", "method": {"name": "r²SCAN+rVV10", "program": "dft", "known_error": "On layered crystals in our tests, it missed measured formation enthalpies by 0.08 eV per atom and volumes by 1.9% on average. Its competing phases and elements may have used any of our builds. Put on one zero, their energies agreed within 0.13 meV per atom in nine of ten, but about one magnetic run in fifty ended in another state."}, "notes": ["A learned potential took the relaxation's first steps, and DFT finished it. No distortion of lower symmetry was looked for, except any that an order of spins or orbitals brings, so the crystal may be unstable against one.", "The hull is built from a list of measured and predicted phases of these elements, in the same method. Most of those were relaxed by a learned potential and then loosely by DFT, which in a few left the potential's cell as it was.", "The formation energy leaves out zero-point energy, which matters with so much hydrogen.", "A label such as O1 counts that element's sites, in the structure's order.", "The formation energy is relative to bcc Li, O₂ molecules, H₂ molecules and solid Br₂.", "Our list of phases has no other structure of this formula, so none was compared.", "The gap in r²SCAN+rVV10 is typically 20 to 30% too narrow, by our tests."], "structure": {"cell": {"a": 6.265, "b": 9.386, "c": 6.212, "beta": 110.89}, "sites": [["Li", "4e", 0.0018, 0.1604, 0.0399], ["O", "4e", 0.1816, 0.2034, 0.8116], ["O", "4e", 0.1937, 0.5135, 0.6919], ["H", "4e", 0.2112, 0.1072, 0.7663], ["H", "4e", 0.2168, 0.5426, 0.8502], ["H", "4e", 0.3337, 0.2421, 0.8878], ["H", "4e", 0.3482, 0.0043, 0.1949], ["Br", "4e", 0.3017, 0.621, 0.2134]], "relaxed_in": "r²SCAN+rVV10", "before_relaxation": {"source": "a guess, made by putting other elements into another crystal's structure, and relaxing or resizing it with learned potentials", "space_group": "P2_1/c", "cell": {"a": 6.302, "b": 9.606, "c": 6.268, "beta": 113.43}, "sites": [["Li", "4e", 0, 0.1595, 0.042], ["O", "4e", 0.1806, 0.1997, 0.8148], ["O", "4e", 0.1996, 0.5108, 0.6991], ["H", "4e", 0.2018, 0.106, 0.7644], ["H", "4e", 0.2245, 0.5397, 0.857], ["H", "4e", 0.3373, 0.2292, 0.9091], ["H", "4e", 0.3546, 0.0097, 0.2079], ["Br", "4e", 0.2968, 0.6212, 0.22]]}}, "values": {"formation_energy_eV_per_atom": -1.27, "energy_above_hull_meV_per_atom": 0, "cohesive_energy_eV_per_atom": 3.54, "band_gap_eV": 4.97, "gap_is_direct": true, "least_direct_gap_eV": 4.97, "density_g_per_cm3": 2.39, "volume_Å3_per_atom": 10.66, "magnetic_order": "none", "dimensions_of_bonding": 2, "is_polar": false, "nearest_neighbours_Å": {"O–H": 0.97, "Li–O": 2.05, "H–Br": 2.25}, "neighbours": {"Li": "4 O (2 at 2.05, 1 at 2.10 and 1 at 2.14 Å) and 2 Br at 2.86 Å [LiO₄Br₂ octahedron, angles 84 to 99°]", "O1 and O2": "2 H at 0.97 to 0.98 Å (103 to 104° apart) and 2 Li at 2.05 to 2.14 Å (Li–O–Li 96 to 113°)", "H1 and H4": "1 O at 0.98 Å, facing 1 Br at 2.27 to 2.33 Å (O–H···Br 158 to 172°)", "H2": "1 O at 0.98 Å, facing 1 Br at 2.25 Å (O–H···Br 174°)", "H3": "1 O at 0.97 Å, facing 1 Br at 2.88 Å (O–H···Br 141°)", "Br": "3 H (1 at 2.25, 1 at 2.27 and 1 at 2.33 Å) (bonded to other atoms) and 2 Li at 2.86 Å (Li–Br–Li 76°)"}, "shortest_distances_of_other_pairs_Å": {"Li–Li": 3.05}, "lowest_mixture_of_other_formulas": [{"formula": "LiBr·H2O", "space_group": "Cmcm", "share_of_atoms": 0.625, "formation_energy_eV_per_atom": -1.374, "structure_is_from": "the Materials Project"}, {"formula": "H2O", "space_group": "R-3", "share_of_atoms": 0.375, "formation_energy_eV_per_atom": -1.067, "structure_is_from": "the Materials Project"}], "energy_above_that_mixture_meV_per_atom": -11}, "measured": ["Measured on LiBr(H2O)2 (phase not stated): formation enthalpy -230.1 kcal/mol (298 K).", "Measured on LiBr(H2O)2 (phase not stated): formation enthalpy -229.94 kcal/mol (298 K)."], "notes_on_the_results": {"notes": ["Through its 4 O and 2 Br, Li shares edges with 3 Li.", "The strongest bonds, judged by their lengths, form layers, and the shortest contact between those is H–Br at 2.33 Å. Between atoms other than H it is O–Br at 3.26 Å.", "The relaxed crystal is itself among the listed phases, one built by analogy with a form of NaO₂H₄Br.", "No moments survive from a start with parallel spins.", "The band gap is direct, at Γ."]}, "run_times": {"relaxation_and_ground_state": ["The learned potential PET-MAD, first guess at the structure, which DFT may not use (32 atoms): 13 s on 4 vCPUs (Intel Xeon).", "r²SCAN+rVV10 single point (32 atoms, 32 k-points, spin-polarised): 7 s on 16 vCPUs (Intel Xeon).", "r²SCAN+rVV10 relaxation, 2 runs (32 atoms): 13 s (120 k-points, 2 steps) and 18 s (32 k-points, 10 steps) on 16 vCPUs (Intel Xeon).", "r²SCAN+rVV10 single point with band energies, 2 runs (32 atoms, 32 k-points): 7 s (bands at 5 k-points) and 19 s (bands at 76 k-points) on 16 vCPUs (Intel Xeon).", "Together these used 18 vCPU-minutes."]}}